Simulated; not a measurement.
{"fragment": "AlH2Cp", "formula": "AlC5H7", "abbreviations": {"Cp": "cyclopentadienyl, C5H5"}, "face": "RhAl(110)", "about": "Part of a network of reactions for the thermal atomic layer deposition of RhAl on itself. The slab was cut from the crystal at rev-vdW-DF2's lattice (a = 2.990 Å), and is 6.4 Å thick, with its lowest 50% of atoms held and Al and Rh outermost. In rev-vdW-DF2 it had the lowest surface energy of 8 endings of 5 low-index faces that aren't polar, each in its smallest cell, at chemical potentials midway between those of the film's equilibria with its two neighbouring solids. In rev-vdW-DF2's tests of this slab with Cl, CO and an adatom, a finer k-mesh than the energies' moved an energy of adsorption by up to 0.04 eV (2.3%), a wider cell (where the site was the same) by 0.009 eV (0.5%), and more held layers by 0.06 eV (3.7%), where the percentages are of those energies' mean size.", "method": "Plane-wave PAW DFT. rev-vdW-DF2 made the structures and vibrations, from starts that learned potentials proposed, and r²SCAN+rVV10, optB88-vdW and RPBE are single points on those structures. optB88-vdW is close kin to rev-vdW-DF2, so their agreement shows little, and RPBE has no dispersion, so it binds large fragments too weakly. A star marks what is adsorbed. Each fragment is alone in its cell on a clean face, where a film that grows is crowded and rough. Energies are electronic, with no zero-point energy unless they say so. The slab is Al32Rh32, with its lowest 32 atoms held, in a cell of 1.01 nm² by 25 Å, with a dipole correction. Its k-mesh is 2×2 shifted for structures and 3×3 for energies, which are extrapolated from a Gaussian smearing of 0.2 eV. Each energy had a search for lower electronic states. rev-vdW-DF2's also tested for a magnet, and the other methods have spin only where it found one. Free molecules and solids were relaxed in rev-vdW-DF2 too, in cells and meshes of their own, and each method has one cutoff for them and the slab. Atoms count as bonded within 1.22 times the sum of their covalent radii plus 0.1 Å, and hollows of different stacking aren't told apart. Wavenumbers are with the slab held still, so by the reduced mass the stretch of a bond to one of its atoms is too low, by up to about half where that atom is much the lighter.", "search": "The learned potential PET-MAD relaxed 112 starts, which were made by docking it at random sites. It then tried 96 changes to the lowest. Another learned potential relaxed 144 more starts. DFT relaxed 4 of the proposed structures.", "known_errors": ["Against 9 binding energies of H, O and small molecules on Ru, Rh and Ir, derived from measurements, the mean absolute error was 0.33 eV (29% of the mean size) in rev-vdW-DF2, 0.49 (43%) in r²SCAN+rVV10, 0.33 (29%) in optB88-vdW and 0.29 (25%) in RPBE. In rev-vdW-DF2, all of them were too strong. RPBE's error is mostly that of NH₃ and two alkanes, which it binds too weakly or not at all. In rev-vdW-DF2, 7 differences between them of over 0.2 eV (0.61 on average) were 25% off, and 100% had the right sign. So rev-vdW-DF2 missed our pass mark (0.2 eV and 25%, with differences under 50% off and 85% right in sign). Trends between faces are barely tested. No measured case had a halogen, a precursor or a large ligand, or was on Mo or a compound.", "In all 26 whole reactions that were checked against tabulated enthalpies (of metal halides, carbonyls and RuO₄), all four methods put the way from the gaseous precursor to the film too far uphill, by a mean 1.6 to 1.9 eV a molecule (47% to 57% of the mean size). Their spread doesn't show this error, and how it's shared among the steps is unknown.", "A random 75 early fragments were searched again, about three times as hard and from another seed. In rev-vdW-DF2 that found a state over 0.1 eV lower (3% of a mean formation energy) in 6 of them, by at most 0.8 eV. The larger ones among them had had about 50 to 65 starts on PET-MAD, where later ones have 112."], "first_starts_that_became_something_else_on_PET-MAD": {"Al(Cp)* + 2 H*": 41, "AlH(Cp)* + H*": 19, "AlH(CpH)*": 2, "AlH2(cyclo[CH(CHCH)CHCH])*": 1}, "adsorption_energy_eV": {"reaction": "AlH2Cp(g) → AlH2(Cp)*", "rev-vdW-DF2": -3.32, "r²SCAN+rVV10": -3.82, "optB88-vdW": -3.03, "RPBE": -1.79, "range": "2.03 eV, 68% of their mean size (0.79 eV without RPBE)", "signs": "agree"}, "formation_energy_eV": {"reaction": "Al(solid) + 5 CH4(g) → AlH2(Cp)* + 6.5 H2(g)", "rev-vdW-DF2": 3.26, "r²SCAN+rVV10": 3.59, "optB88-vdW": 3.38, "RPBE": 5.37, "range": "2.11 eV, 54% of their mean size (0.33 eV without RPBE)", "signs": "agree"}, "desorption": {"about": "Whole, by detailed balance with an ideal gas, assuming that every collision sticks with no barrier, on 15 sites a nm². It may react sooner. The adsorbate's atoms vibrate harmonically on a rigid slab, with imaginary modes and those under 50 cm⁻¹ raised to that, which understates the entropy of what is loosely bound.", "°C": [200, 300, 400], "rev-vdW-DF2_zero_point_change_on_adsorbing_eV": -0.01, "free_energy_of_adsorption_at_10_Pa_eV": {"rev-vdW-DF2": [-1.87, -1.56, -1.26], "r²SCAN+rVV10": [-2.36, -2.06, -1.76], "optB88-vdW": [-1.57, -1.27, -0.97], "RPBE": [-0.33, -0.03, 0.27]}, "log10_rate_constant_per_s": {"rev-vdW-DF2": [-16.0, -9.9, -5.6], "r²SCAN+rVV10": [-21.2, -14.2, -9.3], "optB88-vdW": [-12.8, -7.3, -3.4], "RPBE": [0.4, 3.6, 5.9], "range": [21.6, 17.8, 15.2], "range_without_RPBE": [8.4, 6.9, 5.9]}}, "in_rev-vdW-DF2": {"bonded": "Al to 2 Al and 2 Rh; C to 1 Rh (×4); C to 1 Al; H to 1 Rh", "bonds_to_the_slab_Å": {"Al1–Rh(s)": [2.47, 2.57], "Al1–Al(s)": [2.61, 3.13], "C2–Rh(s)": [2.26], "C4–Rh(s)": [2.27], "C6–Rh(s)": [2.25], "C8–Rh(s)": [2.26], "C10–Al(s)": [2.28], "H13–Rh(s)": [1.66]}, "own_bonds_Å": {"C2–C4": 1.43, "C4–C6": 1.48, "C6–C8": 1.43, "Al1–C10": 2.23, "C2–C10": 1.51, "C8–C10": 1.51, "Al1–H12": 1.59, "Al1–H13": 1.98}, "bader_charge_e": -0.01, "bader_charges_e": {"Al1": 2.03, "C2": -0.12, "C4": -0.14, "C6": -0.14, "C8": -0.13, "C10": -0.69}, "work_function_eV": {"clean": 5.05, "with_it": 4.39}, "d_band_centre_of_the_bonded_atoms_when_clean_eV": -1.61, "largest_move_of_a_slab_atom_Å": 0.15, "wavenumbers_cm-1": "132 141 157 216 221 253 298 307 332 346 467 504 565 601 716 749 753 801 806 864 907 915 946 954 975 1033 1038 1150 1222 1289 1318 1357 1692 1849 2857 3070 3075 3083 3091", "poses_and_their_eV_above_it_on_the_structures_mesh": [["Al to 2 Al and 2 Rh; C to 1 Rh (×4); C to 1 Al; H to 1 Rh", 0.0], ["Al to 2 Al and 2 Rh; C to 1 Rh; H to 1 Rh", 0.45]], "structure_Å": "Al1 0.00 0.00 1.87; C2 -1.96 2.67 2.06; H3 -1.20 3.32 2.50; C4 -3.34 3.06 2.02; H5 -3.72 4.00 2.44; C6 -4.17 1.83 2.02; H7 -5.18 1.82 2.43; C8 -3.29 0.70 2.04; H9 -3.60 -0.26 2.47; C10 -1.86 1.17 2.20; H11 -1.53 0.93 3.24; H12 0.53 -0.25 3.35; H13 -1.04 -1.65 1.55; Al(s) -1.52 0.94 -0.04; Al(s) 1.97 -1.54 -0.02; Rh(s) -0.65 -1.56 -0.06; Rh(s) 1.07 0.89 -0.17; Rh(s) -2.44 3.35 -0.04; Rh(s) -4.11 0.94 -0.05"}, "doubts": ["Some of these results are doubtful; see the notes after them."], "notes_on_the_results": {"doubts": ["It has a ring that lies on the slab, and holds its Al by only one carbon, so it's well on the way to splitting.", "In DFT 1 of its 4 starts didn't stay whole, and the lowest of those became AlH(Cp)* + H*, so this minimum may be a high and short-lived one, whose energy is no guide to how strongly the face binds it."]}, "run_times": ["a search for a fragment's poses with the learned potential PET-MAD (77 atoms): 421 s on 16 vCPUs (AMD EPYC).", "relaxations with a learned potential, and not DFT (77 atoms): 19 s on one shared H100.", "rev-vdW-DF2 relaxation of a slab, 5 runs (64 to 77 atoms): 21 to 517 s each on 16 vCPUs (AMD EPYC, Intel Xeon).", "rev-vdW-DF2 single point on a slab, with a search for lower electronic states, 3 runs (64 to 77 atoms): 12 to 196 s each on 16 vCPUs (AMD EPYC).", "r²SCAN+rVV10 single point on a slab, with a search for lower electronic states, 2 runs (64 to 77 atoms): 72 to 101 s each on 16 vCPUs (AMD EPYC).", "optB88-vdW single point on a slab, with a search for lower electronic states, 2 runs (64 to 77 atoms): 21 to 35 s each on 16 vCPUs (AMD EPYC).", "RPBE single point on a slab, with a search for lower electronic states, 2 runs (64 to 77 atoms): 18 to 41 s each on 16 vCPUs (AMD EPYC, Intel Xeon).", "rev-vdW-DF2 force constants of an adsorbate by finite differences in the DFT code, 3 runs (77 atoms): 440 to 1,074 s each on 16 vCPUs (Intel Xeon)."]}